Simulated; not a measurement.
{"material": "amorphous Ge₅₀Te₃₃Se₁₇", "nominal_atomic_percent": {"Ge": 50.0, "Se": 17.0, "Te": 33.0}, "how_its_cells_were_made": "A learned potential (a NEP) cooled 6 melts of about 100 atoms (starting temperature 1200 K) at 0.7 K/ps, under 0.3 GPa, and another, PET-MAD, annealed them. VASP, in r²SCAN+rVV10 without spin, then relaxed each glass's atoms and volume at 0 K. The melts were cooled under a load, which was chosen to bring six trial glasses near their measured densities. So fast a quench leaves more disorder than a real glass has, and the composition may really crystallise or unmix.", "cell": "Number 6 of 6. One cell's values scatter about the glass's.", "atoms_in_the_cell": {"Ge": 50, "Se": 17, "Te": 33}, "structure": {"method": "A learned potential's quench, last relaxed in r²SCAN+rVV10 by our DFT code.", "cubic_cell_side_angstrom": 14.216, "positions_angstrom": {"Ge": [[9.93, 10.84, 8.48], [2.04, 0.54, 2.23], [11.05, 11.63, 6.24], [8.55, 2.2, 11.22], [4.88, 11.95, 4.92], [7.12, 9.63, 10.43], [11.35, 2.14, 0.6], [0.5, 1.64, 4.91], [8.85, 5.0, 14.1], [0.62, 12.05, 9.53], [5.05, 10.96, 10.93], [13.18, 9.53, 2.97], [12.78, 8.79, 9.28], [13.56, 1.39, 1.54], [8.49, 4.94, 8.22], [1.31, 13.93, 11.0], [1.25, 5.45, 11.62], [0.35, 11.63, 3.51], [12.76, 1.01, 6.55], [0.75, 8.58, 8.02], [3.77, 13.83, 11.32], [5.21, 6.21, 7.72], [11.42, 2.74, 7.65], [2.36, 10.62, 8.2], [10.77, 8.12, 12.97], [7.7, 10.12, 3.75], [2.51, 9.74, 13.5], [2.66, 2.34, 8.13], [9.01, 4.29, 4.38], [6.56, 4.22, 3.75], [8.42, 6.77, 1.82], [4.49, 6.09, 1.06], [7.52, 10.36, 14.05], [0.58, 4.76, 1.65], [0.09, 7.26, 1.65], [11.78, 4.14, 13.24], [10.67, 5.49, 9.37], [10.77, 12.12, 2.06], [2.7, 4.84, 4.95], [6.8, 12.58, 1.16], [8.48, 13.67, 7.34], [0.69, 11.62, 13.82], [2.4, 7.32, 4.95], [6.76, 2.55, 1.81], [6.58, 7.3, 11.33], [4.0, 6.92, 10.03], [14.0, 13.46, 7.74], [5.92, 1.34, 9.14], [9.25, 3.23, 6.59], [5.36, 0.42, 1.69]], "Se": [[10.66, 14.08, 5.94], [4.5, 12.18, 12.94], [3.52, 1.07, 0.29], [0.05, 13.84, 13.03], [8.86, 6.51, 12.13], [8.91, 9.22, 1.56], [6.15, 6.52, 2.98], [10.78, 8.58, 8.01], [1.11, 3.63, 6.36], [13.42, 11.49, 6.39], [4.91, 1.64, 11.42], [4.59, 12.7, 9.33], [7.53, 6.88, 7.34], [3.69, 5.34, 11.85], [8.21, 0.18, 9.74], [1.91, 12.21, 1.68], [10.98, 10.37, 4.07]], "Te": [[12.33, 6.8, 11.06], [2.65, 8.08, 2.47], [10.56, 14.18, 13.48], [2.82, 9.45, 10.83], [7.83, 0.13, 13.48], [4.44, 8.34, 6.24], [12.69, 13.69, 3.25], [12.76, 10.97, 10.72], [8.23, 12.8, 3.39], [11.08, 2.98, 10.33], [7.31, 10.4, 7.93], [12.61, 10.56, 0.46], [9.4, 2.21, 2.57], [13.13, 3.49, 3.32], [5.69, 8.44, 13.59], [0.29, 3.52, 13.54], [6.81, 3.95, 9.92], [5.0, 4.0, 5.9], [2.23, 14.18, 6.92], [0.63, 7.72, 13.26], [12.25, 5.17, 7.28], [4.32, 0.29, 4.09], [5.24, 10.66, 2.54], [2.34, 10.99, 5.18], [8.99, 10.79, 11.85], [14.15, 7.87, 5.62], [9.89, 6.65, 4.04], [11.65, 6.28, 0.65], [0.68, 2.06, 9.98], [7.38, 1.54, 6.04], [1.74, 6.23, 8.68], [2.98, 3.86, 2.52], [6.26, 4.08, 13.96]]}}, "density": {"method": "The volume that VASP's r²SCAN+rVV10 gave after the learned potential's quench.", "known_error": "It was about 4% under the measured density in 32 chalcogenide glasses and films.", "g_per_cm3": 5.31}, "thermal_conductivity": {"method": "Calculated by the harmonic theory of Allen and Feldman, in r²SCAN+rVV10 without spin, by our plane-wave PAW DFT code. That relaxed the cell's atoms again at its volume, to 0.003 eV/Å, and found its force constants by perturbation theory, at 300 eV and Γ. They were interpolated to 4×4×4 wavevectors. The long-ranged forces of the Born charges are left out in this cell, where the filled and empty levels at that k-point, which may be a defect's, lie within 0.5 eV, and the levels there are smeared by 0.05 eV. A mode's diffusivity sums its couplings to the others by the heat flux, and we gave that sum's delta function a Gaussian's standard deviation of 0.36 meV, which is four spacings of the lower half of the modes. The modes have Bose–Einstein statistics, and the structure is frozen at every temperature. Anharmonicity, the long free paths of sound waves, any electrons' heat and a film's interfaces are left out.", "known_error": "It usually reads low, and it failed its check on changes. For about 35 chalcogenide glasses and films at room temperature, it gave a median of about 0.75 of the measured value, and 0.6 to 1.15 for eight in ten. Most bulk selenides read about 0.7, as did Ge₂Sb₂Te₅, the best-measured film, while one laboratory's films and two Te-rich glasses mostly read high. It followed the changes among bulk Ge–Ga–Se glasses, but among like tellurides it did worse than assuming none. Other temperatures are unchecked, and many such glasses soften or crystallise below 600 K.", "at_300_k_w_per_m_k": 0.178, "along_x_y_and_z_at_300_k_w_per_m_k": [0.194, 0.172, 0.17], "by_temperature_w_per_m_k": {"100 K": 0.163, "150 K": 0.172, "200 K": 0.176, "250 K": 0.177, "300 K": 0.178, "400 K": 0.179, "500 K": 0.18, "600 K": 0.18}}, "run_times": ["r²SCAN+rVV10 relaxation, perturbation theory and Allen–Feldman sums in our DFT code (100 atoms): 987 s on 16 vCPUs (AMD EPYC)."]}